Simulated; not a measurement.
{"formula": "MgRuPt6", "space_group": "C2/m", "property": "magnetic ground state among collinear orders", "method": {"name": "r²SCAN", "program": "dft", "known_error": "On metals with no moment on V to Ni or in an f shell in our tests, it told rightly whether a magnet has a net moment or is an antiferromagnet in 4 of 7, gave moments to 7 of 18 that have no magnetic order, and made weak magnets' moments several times too large. Its competing phases and elements may have used any of our builds. Put on one zero, their energies agreed within 0.13 meV per atom in nine of ten, but about one magnetic run in fifty ended in another state."}, "notes": ["The moments are spins alone, and a site's is that within a sphere whose radius is about 0.4 of its atom's shortest bond.", "A label such as Pt1 counts that element's sites, in the structure's order.", "The values with spin–orbit coupling rest on a further run, with no atom moved and the spins started along c. All the others leave it out.", "The polarisation is averaged over about 0.1 eV.", "The magnetic orders were compared without spin–orbit coupling, which is strong on Ru, and can change which is lowest.", "r²SCAN can give a metal moments that are too large, or that the real one lacks, and can choose the wrong order."], "caution": "Some of these results are doubtful; see the notes after them.", "structure": {"cell": {"a": 8.801, "b": 3.928, "c": 7.858, "beta": 116.72}, "sites": [["Mg", "2a", 0, 0, 0], ["Ru", "2c", 0, 0, 0.5], ["Pt", "4i", 0.2507, 0, 0.3758], ["Pt", "4i", 0.248, 0, 0.8735], ["Pt", "4i", 0.499, 0, 0.2504]], "relaxed_in": "r²SCAN", "starting_structure": "a calculated one from the Alexandria database"}, "values": {"magnetic_order": "ferromagnetic", "kind_of_order_is_decided_in_this_method": false, "net_moment_μB_per_formula_unit": 2.65, "magnetisation_T": 0.25, "site_moments_μB": {"Ru": 1.6, "Pt1": 0.19, "Pt2": 0.16, "Pt3": 0.2}, "spin_polarisation_at_fermi_level_percent": 1, "with_spin_orbit": {"sizes_of_spin_moments_μB": {"Ru": 1.49, "Pt": 0.14}, "net_spin_moment_μB_per_formula_unit": 2.31}, "without_it_on_the_same_k_points": {"sizes_of_spin_moments_μB": {"Ru": 1.61, "Pt": 0.18}, "net_spin_moment_μB_per_formula_unit": 2.67}, "list_of_orders": [{"order": "parallel spins", "energy_meV_per_magnetic_atom": 0}, {"order": "spins opposed in none of the Ru–Ru pairs at 3.93 Å, all at 4.82 Å and none at 7.34 Å", "energy_meV_per_magnetic_atom": 1.2}, {"order": "spins opposed in none of the Ru–Ru pairs at 3.93 Å, all at 4.82 Å and half at 7.34 Å", "energy_meV_per_magnetic_atom": 12.6}, {"order": "spins opposed in none of the Ru–Ru pairs at 3.93 Å, all at 4.82 Å and all at 7.34 Å", "energy_meV_per_magnetic_atom": 14.1}, {"order": "spins opposed in all of the Ru–Ru pairs at 3.93 Å, half at 4.82 Å and half at 7.34 Å", "energy_meV_per_magnetic_atom": 27}]}, "ground_state": {"method": "r²SCAN", "program": "dft", "energy_above_hull_meV_per_atom": 84}, "notes_on_the_results": {"notes": ["By their coarse meshes of k-points, the list's energies can be several meV off.", "The magnetic order is undecided, since the lowest states are too close to rank with confidence. One of them has opposed spins and no net moment, and the values are for another.", "This is the lowest state found from nine collinear starts. The list's distances and energies, per Ru, are from rougher runs with fewer k-points, on the structure relaxed from parallel spins. With the two compared states relaxed and with the full k-points, the best other state lies 3.3 meV per Ru higher. The list leaves out further states, from +14.1 up."]}}